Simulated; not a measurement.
{"formula": "LiHSeO3", "space_group": "P2_12_12_1", "property": "Raman spectrum", "method": {"name": "harmonic modes at Γ, from force constants, Born charges and Raman tensors by perturbation theory in r²SCAN, with Placzek's formula for a powder's areas at 532 nm and 300 K, off resonance", "program": "The DFT code, with our own scripts for the modes, their symmetries and their areas", "known_error": "In our tests on 40 insulators, half of 110 measured Raman lines were met within 1.4%, and nine in ten within 7%; the line of largest area was the one that is measured strongest in 8 of 10 crystals (whose spectra we took from memory), and no efficiency was set against a measured one."}, "notes": ["Strongest means of largest area. Widths aren't calculated, and a narrow line may stand taller.", "Only a few kinds of bond are examined in naming a mode's motion, so it may also stretch others.", "Stability away from Γ wasn't calculated.", "The remaining notes are on the crystal's structure and ground state.", "The gap in r²SCAN is typically 20 to 30% too narrow, by our tests."], "caution": "Some of these results are doubtful; see the notes after them.", "values": {"lines_allowed_by_symmetry": 69, "strongest_line_cm-1": 573, "strongest_line_percent_of_area": 14, "strongest_line_efficiency_1e-9_per_cm_per_sr": 76, "total_efficiency_1e-9_per_cm_per_sr": 530, "lines": [{"frequency_cm-1": 54, "symmetry": "A", "area_percent_of_strongest": 26, "kinetic_energy_and_motion": "Se 56%, O 41%; shifts HSeO₃ groups"}, {"frequency_cm-1": 57, "symmetry": "B1", "area_percent_of_strongest": "<1", "kinetic_energy_and_motion": "Se 61%, O 35%; shifts HSeO₃ groups"}, {"frequency_cm-1": 60, "symmetry": "A", "area_percent_of_strongest": 13, "kinetic_energy_and_motion": "O 50%, Se 41%"}, {"frequency_cm-1": 68, "symmetry": "B1", "area_percent_of_strongest": 1, "kinetic_energy_and_motion": "O 53%, Se 41%"}, {"frequency_cm-1": 75, "symmetry": "B3", "area_percent_of_strongest": 3, "kinetic_energy_and_motion": "O 63%, Se 35%"}, {"frequency_cm-1": 75, "symmetry": "B2", "area_percent_of_strongest": 8, "kinetic_energy_and_motion": "O 51%, Se 47%; shifts HSeO₃ groups"}, {"frequency_cm-1": 84, "symmetry": "A", "area_percent_of_strongest": 34, "kinetic_energy_and_motion": "O 71%, Se 29%; turns HSeO₃ groups"}, {"frequency_cm-1": 100, "symmetry": "B3", "area_percent_of_strongest": "<1", "kinetic_energy_and_motion": "Se 71%, O 27%; shifts HSeO₃ groups"}, {"frequency_cm-1": 101, "symmetry": "A", "area_percent_of_strongest": 9, "kinetic_energy_and_motion": "Se 61%, O 34%; shifts HSeO₃ groups"}, {"frequency_cm-1": 109, "symmetry": "B2", "area_percent_of_strongest": 1, "kinetic_energy_and_motion": "O 72%, Se 22%; turns HSeO₃ groups"}, {"frequency_cm-1": 117, "symmetry": "B2", "area_percent_of_strongest": 3, "kinetic_energy_and_motion": "Se 50%, O 47%; turns HSeO₃ groups"}, {"frequency_cm-1": 123, "symmetry": "B1", "area_percent_of_strongest": 10, "kinetic_energy_and_motion": "O 79%, Se 18%; turns HSeO₃ groups"}, {"frequency_cm-1": 132, "symmetry": "A", "area_percent_of_strongest": 13, "kinetic_energy_and_motion": "O 81%; turns HSeO₃ groups"}, {"frequency_cm-1": 146, "symmetry": "B3", "area_percent_of_strongest": "<1", "kinetic_energy_and_motion": "O 57%, Se 40%; turns HSeO₃ groups"}, {"frequency_cm-1": 150, "symmetry": "B1", "area_percent_of_strongest": 10, "kinetic_energy_and_motion": "O 79%; turns HSeO₃ groups"}, {"frequency_cm-1": 156, "symmetry": "B2", "area_percent_of_strongest": 4, "kinetic_energy_and_motion": "O 82%; turns HSeO₃ groups"}, {"frequency_cm-1": 164, "symmetry": "B3", "area_percent_of_strongest": 2, "kinetic_energy_and_motion": "O 93%; turns HSeO₃ groups"}, {"frequency_cm-1": 239, "symmetry": "B2", "area_percent_of_strongest": 2, "kinetic_energy_and_motion": "O 65%, Se 31%"}, {"frequency_cm-1": 250, "symmetry": "B1", "area_percent_of_strongest": 5, "kinetic_energy_and_motion": "O 73%, Se 19%; turns HSeO₃ groups"}, {"frequency_cm-1": 261, "symmetry": "A", "area_percent_of_strongest": 2, "kinetic_energy_and_motion": "O 65%, Li 23%"}, {"frequency_cm-1": 290, "symmetry": "B2", "area_percent_of_strongest": 2, "kinetic_energy_and_motion": "Li 50%, O 46%"}, {"frequency_cm-1": 293, "symmetry": "B3", "area_percent_of_strongest": 5, "kinetic_energy_and_motion": "O 86%; turns HSeO₃ groups"}, {"frequency_cm-1": 296, "symmetry": "A", "area_percent_of_strongest": 3, "kinetic_energy_and_motion": "O 65%, Li 26%"}, {"frequency_cm-1": 310, "symmetry": "B1", "area_percent_of_strongest": 11, "kinetic_energy_and_motion": "O 85%; bends HSeO₃ groups"}, {"frequency_cm-1": 314, "symmetry": "B3", "area_percent_of_strongest": 16, "kinetic_energy_and_motion": "O 77%; bends HSeO₃ groups"}, {"frequency_cm-1": 317, "symmetry": "B2", "area_percent_of_strongest": 5, "kinetic_energy_and_motion": "O 64%, Li 19%, Se 16%; bends HSeO₃ groups"}, {"frequency_cm-1": 343, "symmetry": "A", "area_percent_of_strongest": 3, "kinetic_energy_and_motion": "O 62%, Li 27%; bends HSeO₃ groups"}, {"frequency_cm-1": 347, "symmetry": "B3", "area_percent_of_strongest": 3, "kinetic_energy_and_motion": "O 59%, Li 35%"}, {"frequency_cm-1": 361, "symmetry": "B1", "area_percent_of_strongest": 6, "kinetic_energy_and_motion": "Li 56%, O 34%"}, {"frequency_cm-1": 361, "symmetry": "A", "area_percent_of_strongest": 13, "kinetic_energy_and_motion": "O 47%, Li 42%"}, {"frequency_cm-1": 368, "symmetry": "B3", "area_percent_of_strongest": "<1", "kinetic_energy_and_motion": "Li 50%, O 37%"}, {"frequency_cm-1": 412, "symmetry": "B2", "area_percent_of_strongest": 1, "kinetic_energy_and_motion": "Li 59%, O 39%"}, {"frequency_cm-1": 413, "symmetry": "B1", "area_percent_of_strongest": 2, "kinetic_energy_and_motion": "Li 60%, O 35%"}, {"frequency_cm-1": 420, "symmetry": "B3", "area_percent_of_strongest": 2, "kinetic_energy_and_motion": "Li 44%, O 44%"}, {"frequency_cm-1": 423, "symmetry": "B1", "area_percent_of_strongest": 5, "kinetic_energy_and_motion": "O 54%, Li 39%"}, {"frequency_cm-1": 430, "symmetry": "A", "area_percent_of_strongest": "<1", "kinetic_energy_and_motion": "O 58%, Li 29%; bends HSeO₃ groups"}, {"frequency_cm-1": 435, "symmetry": "B2", "area_percent_of_strongest": 2, "kinetic_energy_and_motion": "O 48%, Li 45%"}, {"frequency_cm-1": 464, "symmetry": "B3", "area_percent_of_strongest": "<1", "kinetic_energy_and_motion": "Li 74%, O 23%"}, {"frequency_cm-1": 465, "symmetry": "B2", "area_percent_of_strongest": "<1", "kinetic_energy_and_motion": "Li 52%, O 43%"}, {"frequency_cm-1": 473, "symmetry": "A", "area_percent_of_strongest": 4, "kinetic_energy_and_motion": "Li 77%, O 19%"}, {"frequency_cm-1": 476, "symmetry": "B1", "area_percent_of_strongest": 2, "kinetic_energy_and_motion": "Li 49%, O 44%"}, {"frequency_cm-1": 488, "symmetry": "A", "area_percent_of_strongest": 4, "kinetic_energy_and_motion": "Li 55%, O 42%"}, {"frequency_cm-1": 498, "symmetry": "B2", "area_percent_of_strongest": 3, "kinetic_energy_and_motion": "Li 49%, O 44%"}, {"frequency_cm-1": 500, "symmetry": "B1", "area_percent_of_strongest": "<1", "kinetic_energy_and_motion": "Li 63%, O 30%"}, {"frequency_cm-1": 539, "symmetry": "B3", "area_percent_of_strongest": "<1", "kinetic_energy_and_motion": "Li 60%, O 34%"}, {"frequency_cm-1": 573, "symmetry": "A", "area_percent_of_strongest": 100, "kinetic_energy_and_motion": "O 81%, Se 16%; stretches Se–O"}, {"frequency_cm-1": 579, "symmetry": "B3", "area_percent_of_strongest": 1, "kinetic_energy_and_motion": "O 79%, Se 18%; stretches Se–O"}, {"frequency_cm-1": 586, "symmetry": "B2", "area_percent_of_strongest": "<1", "kinetic_energy_and_motion": "O 80%, Se 16%; stretches Se–O"}, {"frequency_cm-1": 599, "symmetry": "B1", "area_percent_of_strongest": 2, "kinetic_energy_and_motion": "O 80%, Se 17%; stretches Se–O"}, {"frequency_cm-1": 788, "symmetry": "A", "area_percent_of_strongest": 71, "kinetic_energy_and_motion": "O 81%, Se 19%; stretches Se–O antisymmetrically"}, {"frequency_cm-1": 789, "symmetry": "B1", "area_percent_of_strongest": "<1", "kinetic_energy_and_motion": "O 72%, Se 19%; stretches Se–O antisymmetrically"}, {"frequency_cm-1": 800, "symmetry": "B3", "area_percent_of_strongest": 2, "kinetic_energy_and_motion": "O 80%, Se 17%; stretches Se–O"}, {"frequency_cm-1": 818, "symmetry": "B2", "area_percent_of_strongest": 7, "kinetic_energy_and_motion": "H 54%, O 36%"}, {"frequency_cm-1": 851, "symmetry": "A", "area_percent_of_strongest": 65, "kinetic_energy_and_motion": "H 62%, O 32%; bends HSeO₃ groups"}, {"frequency_cm-1": 855, "symmetry": "B1", "area_percent_of_strongest": 2, "kinetic_energy_and_motion": "O 57%, H 34%; stretches Se–O"}, {"frequency_cm-1": 856, "symmetry": "B3", "area_percent_of_strongest": 2, "kinetic_energy_and_motion": "H 61%, O 32%; bends HSeO₃ groups"}, {"frequency_cm-1": 865, "symmetry": "B2", "area_percent_of_strongest": 6, "kinetic_energy_and_motion": "O 87%; stretches Se–O"}, {"frequency_cm-1": 871, "symmetry": "A", "area_percent_of_strongest": 68, "kinetic_energy_and_motion": "O 60%, H 32%; stretches Se–O"}, {"frequency_cm-1": 884, "symmetry": "B1", "area_percent_of_strongest": 1, "kinetic_energy_and_motion": "H 52%, O 44%"}, {"frequency_cm-1": 885, "symmetry": "B3", "area_percent_of_strongest": 2, "kinetic_energy_and_motion": "O 60%, H 30%; stretches Se–O"}, {"frequency_cm-1": 926, "symmetry": "B2", "area_percent_of_strongest": 10, "kinetic_energy_and_motion": "O 49%, H 41%; stretches Se–O antisymmetrically"}, {"frequency_cm-1": 1346, "symmetry": "A", "area_percent_of_strongest": 2, "kinetic_energy_and_motion": "H 94%; bends HSeO₃ groups"}, {"frequency_cm-1": 1347, "symmetry": "B2", "area_percent_of_strongest": "<1", "kinetic_energy_and_motion": "H 95%; bends HSeO₃ groups"}, {"frequency_cm-1": 1347, "symmetry": "B3", "area_percent_of_strongest": "<1", "kinetic_energy_and_motion": "H 94%; bends HSeO₃ groups"}, {"frequency_cm-1": 1348, "symmetry": "B1", "area_percent_of_strongest": 1, "kinetic_energy_and_motion": "H 95%; bends HSeO₃ groups"}, {"frequency_cm-1": 2862, "symmetry": "A", "area_percent_of_strongest": 75, "kinetic_energy_and_motion": "H 93%; stretches O–H"}, {"frequency_cm-1": 2864, "symmetry": "B3", "area_percent_of_strongest": 5, "kinetic_energy_and_motion": "H 93%; stretches O–H"}, {"frequency_cm-1": 2911, "symmetry": "B1", "area_percent_of_strongest": 14, "kinetic_energy_and_motion": "H 93%; stretches O–H"}, {"frequency_cm-1": 2936, "symmetry": "B2", "area_percent_of_strongest": 7, "kinetic_energy_and_motion": "H 93%; stretches O–H"}], "optical_modes_by_where_symmetry_allows_them": {"Raman": "18A", "Raman and infrared": "17B1 + 17B2 + 17B3"}, "mean_electronic_permittivity": 2.66}, "structure": {"cell": {"a": 5.058, "b": 5.223, "c": 11.191}, "sites": [["Li", "4a", 0.0067, 0.0666, 0.1671], ["H", "4a", 0.0174, 0.0626, 0.5803], ["Se", "4a", 0.1182, 0.4845, 0.6027], ["O", "4a", 0.1424, 0.4135, 0.1929], ["O", "4a", 0.1808, 0.1437, 0.6155], ["O", "4a", 0.2366, 0.5422, 0.4658]], "relaxed_in": "r²SCAN", "starting_structure": "a calculated one from the Materials Project"}, "ground_state": {"method": "r²SCAN", "program": "dft", "energy_above_hull_meV_per_atom": 0, "magnetic_order": "none"}, "notes_on_the_results": {"notes": ["The line at 2862 cm⁻¹ is 75% as strong as the strongest, so the calculation's error could make them change places.", "In the vibration at 573 cm⁻¹, with the largest move of an atom taken as 0.1 Å, the first-order changes of length include −0.02 to +0.12 Å for Se–O (1.66 to 1.81 Å long, and changing most at 1.81) and −0.05 to +0.02 Å for Li–O (1.91 to 2.01 Å long, and changing most at 2.01).", "For the three strongest lines, the sites with at least 15% of the kinetic energy are: O2 (77%) and Se (16%) in the A line at 573 cm⁻¹; H (93%) in the A line at 2862 cm⁻¹; O3 (72%) and Se (19%) in the A line at 788 cm⁻¹. An element's sites are numbered in the structure's order.", "Polar modes are given at their transverse frequencies, with only the Raman area that is scattered within about 15 cm⁻¹ of those. Their longitudinal and oblique waves scatter at other frequencies, up to 2966 cm⁻¹, and are left out of the lines, the total and the shares."]}, "run_times": {"this_property": ["r²SCAN DFPT Γ-point phonons, permittivity and Born charges with their ground state (24 atoms, 32 k-points, further k-points of its own for the field's response): 65 s on 16 vCPUs (Intel Xeon).", "r²SCAN DFPT Raman tensors and χ⁽²⁾ with their ground state (24 atoms, 18 k-points, 32-point k-mesh for the density and further k-points of its own for the field's response): 33 s on 16 vCPUs (AMD EPYC).", "Together these used 26 vCPU-minutes."]}}